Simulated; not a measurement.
{"formula": "HfV6Ga6", "space_group": "Immm", "property": "orbital make-up of the electronic states", "method": {"name": "r²SCAN, with Löwdin's projections of the states", "program": "our DFT code", "known_error": "In our tests on 61 crystals, our DFT code and VASP agreed within 0.05 eV on a centre and 1 point on a share nine times in ten, but another choice of orbitals often changes a share by 10 to 60% of itself, and typically moves a centre by 0.1 eV, or by 0.3 for an early metal's d and 0.7 for a metal's p."}, "notes": ["Our DFT code projects the states on free atoms' orbitals, made orthogonal by Löwdin's method, and our own script averages over energy, so counts and shares are approximate.", "A shell's centre is the mean energy of the middle 80% of its filled states, over all its element's atoms, and its marks are the means around their 10% and 90% points. Its count includes its share of the bonds, so a formally empty shell has one too.", "Energies are from the Fermi level, and states are counted down to −17 eV. A shell may have gaps between its marks, so its centre is a mean and needn't be a level. Weight in a distant band can pull a mark far out, and the centre too.", "Densities of states are of both spins, and are converged to about 5%, except beside narrow peaks and in dips. Those at the Fermi level are averaged over about 0.1 eV, so beside a steep edge they take in its tail.", "The rest of the states lies in shells that aren't named, such as most elements' outer s, or in no orbital, as between the atoms. Most metals' empty p shells aren't projected on, so their neighbours' counts and shares take in part of that weight.", "These states are calculated without spin–orbit coupling, which would split Hf 5d.", "The remaining notes are on the crystal's structure and ground state.", "r²SCAN can give a metal moments that are too large, or that the real one lacks, and can choose the wrong order."], "caution": "The crystal's structure or ground state is in some doubt; see the notes after the results.", "structure": {"cell": {"a": 5.156, "b": 8.824, "c": 8.859}, "sites": [["Hf", "2a", 0, 0, 0], ["V", "4j", 0.5, 0, 0.2428], ["V", "8k", 0.25, 0.25, 0.25], ["Ga", "4g", 0, 0.337, 0], ["Ga", "4h", 0, 0.3284, 0.5], ["Ga", "4i", 0, 0, 0.3139]], "relaxed_in": "r²SCAN", "starting_structure": "a calculated one from the Alexandria database"}, "values": {"filled_shells": {"Hf 5d": {"electrons_per_atom": 3.1, "centre_eV": -2.05, "lower_mark_eV": -6.1, "upper_mark_eV": -0.4}, "V 3d": {"electrons_per_atom": 3.9, "centre_eV": -1.47, "lower_mark_eV": -3.8, "upper_mark_eV": -0.4}, "Ga 4s": {"electrons_per_atom": 1.2, "centre_eV": -6.4, "lower_mark_eV": -8.7, "upper_mark_eV": -2.8}, "Ga 4p": {"electrons_per_atom": 2.3, "centre_eV": -2.71, "lower_mark_eV": -6.9, "upper_mark_eV": -0.7}}, "states_at_the_fermi_level_per_eV_per_atom": 0.55, "mean_states_per_eV_per_atom_in_ranges_from_the_fermi_level": {"−1.5 to 0 eV": 1.02, "−0.3 to 0 eV": 0.64, "0 to 0.3 eV": 0.58, "0 to 1.5 eV": 0.58}, "shares_at_the_fermi_level_percent": {"V 3d": 67, "Ga 4p": 20, "Hf 5d": 7, "Ga 4s": 2, "the rest": 5}, "states_at_the_fermi_level_per_eV_per_atom_of_its_element": {"Hf 5d": 0.53, "V 3d": 0.8, "Ga 4s": 0.021, "Ga 4p": 0.23}}, "ground_state": {"method": "r²SCAN", "program": "our DFT code", "energy_above_hull_meV_per_atom": 91, "magnetic_order": "ferrimagnetic", "kind_of_order_is_decided_in_this_method": false}, "notes_on_the_results": {"notes": ["Within 1.5 eV of the Fermi level the density of states, per eV and atom and averaged over about 0.1 eV, is highest (1.32) at −0.70 eV. It stays above half of that from −2.08 to −0.18 eV, which reaches beyond those 1.5 eV. Within 1.5 eV of the Fermi level it is lowest (0.38) at +0.75 eV.", "The remaining notes are on the crystal's structure and ground state.", "The magnetic order is undecided, since the lowest states are too close to rank with confidence."]}, "run_times": {"this_property": ["Our DFT code, r²SCAN single point with density of states (13 atoms, 8×8×8 k-mesh, 15×15×15 k-mesh for the density of states, spin-polarised): 2.9 min on 16 vCPUs (AMD EPYC)."]}}